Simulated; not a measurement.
{"material": "Ag(111) on Ti-ended Ti₂GaC(0001) (211 MAX structure)", "family": "metal films on conducting carbides and nitrides", "design": {"metal": "Ag(111)", "substrate": "Ti2GaC(0001):Ti"}, "interface": "Ag(111) on Ti-ended Ti₂GaC(0001) (211 MAX structure)", "metal_structure": "fcc", "model": "A clean film on a clean face, at 0 K. It is strained to a common cell with at least six of its atoms to a layer, and never to a smaller one or a multiple of that, even where the two lattices match, so it usually meets the face at many different sites. The work of adhesion is the work to part them, or twice the metal's surface energy if that is less. The contact angle follows from it by the Young–Dupré equation.", "method": "r²SCAN+rVV10 with PAW at 450 eV, in the DFT code. The learned potential PET-MAD searched for the face's reconstruction and the film's placing, and DFT relaxed the lowest that it found, with the ceramic's lower half held and the film's outer layers rigid. There is no dipole correction. Each material's crystal and surface energy, and an insulator's band edges, were calculated once beforehand, and aren't among this design's timed runs.", "check_against_measurements": {"summary": "The work of adhesion was compared with published wetting, mostly read at second hand (Samsonov 1980, Xiao 1996, Nicholas 1998, Frage 2002, and others). Nearly all is of liquid drops, whose works were divided by 0.78, the median ratio of the liquids' measured tensions to the calculated surface energies. Only six pairs on these crystals were scored, too few for a verdict. Changes between Ag, Cu, Co and Ni on TiN were 0.89 J/m² off, against 1.68 for predicting none. The one change of substrate was 2.7 J/m² off, against a single doubtful angle for Co on ZrN, so the least change is supported only for a change of metal. On TiN and TiC, Ag, Cu, Co and Sn came out 0.5 to 1.2 J/m² too high. Pairs that reacted in the laboratory or were disputed were left out, though some are allowed here, such as Co on TiC. The angle was not scored, and the height is unchecked. Those six are all on the rock salt structure. Two that were found later, Cu on Mo₂C and Ag on Ti₂SnC, were missed by 0.1 and 0.2 J/m². The second was calculated to wet fully, so its value is just twice silver's surface energy. The other structures are unchecked, as are films of Sb, Bi and compounds.", "properties": {"work of adhesion": {"bar": "missed, with an error in a change of 1.30 J/m² where at most 0.45 was allowed, on 4 independent changes where 8 were needed", "least_change_taken_as_resolved": "1.5 J/m²"}}}, "warnings": ["This face's ending names its highest atoms, or an ionic crystal's highest cation, which needn't make up its whole outer plane."], "work_of_adhesion_J_per_m2": 2.48, "work_to_part_J_per_m2": 3.27, "work_to_part_before_sides_relax_J_per_m2": 3.34, "work_to_part_by_PET_MAD_J_per_m2": 2.99, "given_back_as_sides_relax_J_per_m2": {"film": 0.06, "ceramic": 0.01}, "contact_angle_degrees": 0, "metal_surface_energy_J_per_m2": 1.24, "ceramic_surface_energy_mean_of_both_faces_J_per_m2": 2.48, "first_layer_above_highest_ceramic_atom_angstrom": 2.42, "first_layer_to_nearest_ceramic_atom": {"Ag–Ti": {"least_angstrom": 2.63, "mean_angstrom": 2.74, "film_atoms": 13, "film_atoms_near_the_least": 13, "near_means_within_angstrom": 0.35}, "Ag–C": {"least_angstrom": 3.51, "mean_angstrom": 3.72, "film_atoms": 13, "film_atoms_near_the_least": 11, "near_means_within_angstrom": 0.35}, "Ag–Ga": {"least_angstrom": 6.98, "mean_angstrom": 7.0, "film_atoms": 13, "film_atoms_near_the_least": 13, "near_means_within_angstrom": 0.35}}, "in_the_top_angstrom_of_a_cell_of_the_bare_face": "1 Ti", "area_angstrom2": 97.4, "film_principal_strains": [0.0206, 0.0206], "angle_as_laid_between_film_shortest_in_plane_bond_and_face_shortest_repeat_degrees": 16.1, "k_mesh": [3, 3, 1], "crystals": ["Ti₂GaC is indexed in P63/mmc, with a = 3.061 Å, c = 13.313 Å, as DFT relaxed it. It started from the Materials Project's entry mp-12537, which PET-MAD relaxed first."], "structure_relaxed_by_PET_MAD": {"cell_angstrom": [[9.184, 5.302, 0.0], [-9.184, 5.302, 0.0], [0.0, 0.0, 31.622]], "elements": ["Ti", "Ti", "Ti", "Ti", "Ti", "Ti", "Ti", "Ti", "Ti", "Ti", "Ti", "Ti", "C", "C", "C", "C", "C", "C", "C", "C", "C", "C", "C", "C", "Ti", "Ti", "Ti", "Ti", "Ti", "Ti", "Ti", "Ti", "Ti", "Ti", "Ti", "Ti", "Ga", "Ga", "Ga", "Ga", "Ga", "Ga", "Ga", "Ga", "Ga", "Ga", "Ga", "Ga", "Ti", "Ti", "Ti", "Ti", "Ti", "Ti", "Ti", "Ti", "Ti", "Ti", "Ti", "Ti", "C", "C", "C", "C", "C", "C", "C", "C", "C", "C", "C", "C", "Ti", "Ti", "Ti", "Ti", "Ti", "Ti", "Ti", "Ti", "Ti", "Ti", "Ti", "Ti", "Ga", "Ga", "Ga", "Ga", "Ga", "Ga", "Ga", "Ga", "Ga", "Ga", "Ga", "Ga", "Ag", "Ag", "Ag", "Ag", "Ag", "Ag", "Ag", "Ag", "Ag", "Ag", "Ag", "Ag", "Ag", "Ag", "Ag", "Ag", "Ag", "Ag", "Ag", "Ag", "Ag", "Ag", "Ag", "Ag", "Ag", "Ag", "Ag", "Ag", "Ag", "Ag", "Ag", "Ag", "Ag", "Ag", "Ag", "Ag", "Ag", "Ag", "Ag", "Ag", "Ag", "Ag", "Ag", "Ag", "Ag", "Ag", "Ag", "Ag", "Ag", "Ag", "Ag", "Ag"], "positions_angstrom": [[-4.58, 4.384, 16.586], [-3.091, 1.762, 16.586], [-1.491, 4.404, 16.587], [0.034, 7.111, 16.578], [-0.016, 1.779, 16.592], [1.542, 4.422, 16.592], [3.065, 7.086, 16.582], [-7.663, 4.45, 16.584], [3.05, 1.735, 16.592], [4.548, 4.391, 16.583], [-3.056, 7.018, 16.574], [7.599, 4.441, 16.58], [-6.122, 5.289, 15.449], [4.587, 7.946, 15.421], [-3.047, 5.277, 15.451], [-1.537, 7.955, 15.483], [-1.538, 2.648, 15.454], [0.017, 5.317, 15.468], [1.534, 7.975, 15.44], [9.157, 5.31, 15.468], [1.528, 2.646, 15.47], [3.055, 5.302, 15.445], [4.588, 2.62, 15.471], [6.088, 5.294, 15.447], [3.054, 8.841, 14.297], [4.581, 6.174, 14.298], [-3.054, 3.53, 14.301], [-1.521, 6.187, 14.315], [7.637, 6.186, 14.308], [0.004, 3.538, 14.312], [1.531, 6.191, 14.305], [-0.017, 8.847, 14.312], [1.517, 0.883, 14.311], [3.057, 3.518, 14.311], [-4.591, 6.17, 14.309], [6.111, 3.519, 14.315], [-4.59, 4.422, 12.116], [-3.063, 1.765, 12.116], [-1.522, 4.427, 12.123], [-0.006, 7.078, 12.124], [-0.006, 1.772, 12.126], [1.531, 4.417, 12.125], [3.054, 7.071, 12.114], [-7.668, 4.426, 12.121], [3.057, 1.763, 12.125], [4.588, 4.404, 12.121], [-3.059, 7.067, 12.125], [7.642, 4.417, 12.124], [-6.122, 3.535, 9.931], [4.592, 6.186, 9.931], [-3.061, 3.535, 9.931], [-1.531, 6.186, 9.931], [-1.531, 0.884, 9.931], [-0.0, 3.535, 9.931], [1.531, 6.186, 9.931], [0.0, 8.837, 9.931], [1.531, 0.884, 9.931], [3.061, 3.535, 9.931], [-4.592, 6.186, 9.931], [6.122, 3.535, 9.931], [-6.122, 5.302, 8.8], [-4.592, 2.651, 8.8], [-3.061, 5.302, 8.8], [-1.53, 7.953, 8.8], [-1.53, 2.651, 8.8], [0.0, 5.302, 8.8], [1.531, 7.953, 8.8], [0.0, 0.0, 8.8], [1.531, 2.651, 8.8], [3.061, 5.302, 8.8], [4.592, 2.651, 8.8], [6.122, 5.302, 8.8], [-4.591, 4.419, 7.637], [-3.061, 1.768, 7.637], [-1.53, 4.419, 7.637], [0.0, 7.07, 7.637], [0.0, 1.768, 7.637], [1.531, 4.419, 7.637], [3.062, 7.07, 7.637], [-7.652, 4.419, 7.637], [3.062, 1.768, 7.637], [4.592, 4.419, 7.637], [-3.061, 7.07, 7.637], [7.653, 4.419, 7.637], [3.06, 8.837, 5.5], [4.591, 6.186, 5.5], [-3.062, 3.535, 5.5], [-1.532, 6.186, 5.5], [7.652, 6.186, 5.5], [-0.001, 3.535, 5.5], [1.53, 6.186, 5.5], [-0.001, 8.837, 5.5], [1.53, 0.884, 5.5], [3.06, 3.535, 5.5], [-4.593, 6.186, 5.5], [6.122, 3.535, 5.5], [5.986, 12.961, 19.161], [3.864, 10.852, 19.023], [1.843, 8.519, 19.026], [8.663, 11.762, 19.119], [3.203, 13.712, 19.018], [1.148, 11.481, 19.008], [8.348, 14.653, 19.125], [0.271, 14.322, 19.006], [-1.654, 12.294, 19.019], [5.457, 15.738, 19.047], [6.515, 9.927, 19.048], [-4.585, 13.16, 18.994], [2.42, 16.381, 19.018], [7.671, 13.143, 21.464], [5.525, 11.144, 21.423], [3.447, 9.094, 21.38], [10.471, 12.322, 21.405], [4.806, 14.04, 21.452], [2.725, 11.974, 21.406], [0.666, 9.892, 21.437], [1.975, 14.795, 21.404], [-0.09, 12.724, 21.407], [-2.184, 10.699, 21.417], [-0.856, 15.543, 21.441], [-2.936, 13.533, 21.385], [4.114, 16.845, 21.385], [9.309, 13.564, 23.769], [7.189, 11.524, 23.769], [5.07, 9.485, 23.769], [2.951, 7.446, 23.769], [6.483, 14.379, 23.769], [4.364, 12.34, 23.769], [2.244, 10.301, 23.769], [3.657, 15.195, 23.769], [1.538, 13.156, 23.769], [-0.581, 11.116, 23.769], [0.832, 16.011, 23.769], [-1.288, 13.971, 23.769], [-3.407, 11.932, 23.769], [6.012, 12.748, 26.122], [3.893, 10.708, 26.122], [1.773, 8.669, 26.122], [8.838, 11.932, 26.122], [3.186, 13.564, 26.122], [1.067, 11.524, 26.122], [8.131, 14.787, 26.122], [0.361, 14.379, 26.122], [-1.759, 12.34, 26.122], [5.306, 15.603, 26.122], [6.718, 9.893, 26.122], [-4.584, 13.156, 26.122], [2.48, 16.418, 26.122]]}, "structure_relaxed_by_DFT": {"cell_angstrom": [[9.184, 5.302, 0.0], [-9.184, 5.302, 0.0], [0.0, 0.0, 31.622]], "elements": ["Ti", "Ti", "Ti", "Ti", "Ti", "Ti", "Ti", "Ti", "Ti", "Ti", "Ti", "Ti", "C", "C", "C", "C", "C", "C", "C", "C", "C", "C", "C", "C", "Ti", "Ti", "Ti", "Ti", "Ti", "Ti", "Ti", "Ti", "Ti", "Ti", "Ti", "Ti", "Ga", "Ga", "Ga", "Ga", "Ga", "Ga", "Ga", "Ga", "Ga", "Ga", "Ga", "Ga", "Ti", "Ti", "Ti", "Ti", "Ti", "Ti", "Ti", "Ti", "Ti", "Ti", "Ti", "Ti", "C", "C", "C", "C", "C", "C", "C", "C", "C", "C", "C", "C", "Ti", "Ti", "Ti", "Ti", "Ti", "Ti", "Ti", "Ti", "Ti", "Ti", "Ti", "Ti", "Ga", "Ga", "Ga", "Ga", "Ga", "Ga", "Ga", "Ga", "Ga", "Ga", "Ga", "Ga", "Ag", "Ag", "Ag", "Ag", "Ag", "Ag", "Ag", "Ag", "Ag", "Ag", "Ag", "Ag", "Ag", "Ag", "Ag", "Ag", "Ag", "Ag", "Ag", "Ag", "Ag", "Ag", "Ag", "Ag", "Ag", "Ag", "Ag", "Ag", "Ag", "Ag", "Ag", "Ag", "Ag", "Ag", "Ag", "Ag", "Ag", "Ag", "Ag", "Ag", "Ag", "Ag", "Ag", "Ag", "Ag", "Ag", "Ag", "Ag", "Ag", "Ag", "Ag", "Ag"], "positions_angstrom": [[-4.579, 4.394, 16.589], [-3.077, 1.767, 16.588], [-1.483, 4.403, 16.596], [0.039, 7.105, 16.594], [-0.004, 1.786, 16.595], [1.547, 4.414, 16.595], [3.067, 7.084, 16.584], [-7.656, 4.459, 16.592], [3.047, 1.744, 16.596], [4.549, 4.394, 16.592], [-3.056, 7.027, 16.59], [7.615, 4.451, 16.593], [-6.118, 5.295, 15.458], [4.593, 7.951, 15.438], [-3.044, 5.286, 15.47], [-1.53, 7.959, 15.5], [-1.532, 2.653, 15.461], [0.018, 5.317, 15.477], [1.538, 7.974, 15.459], [9.168, 5.312, 15.474], [1.533, 2.65, 15.465], [3.061, 5.305, 15.456], [4.592, 2.63, 15.48], [6.099, 5.3, 15.465], [3.06, 8.841, 14.304], [4.589, 6.181, 14.305], [-3.053, 3.536, 14.308], [-1.518, 6.19, 14.327], [7.644, 6.192, 14.314], [0.008, 3.541, 14.311], [1.537, 6.192, 14.312], [-0.008, 8.848, 14.323], [1.524, 0.886, 14.31], [3.063, 3.524, 14.311], [-4.588, 6.175, 14.316], [6.118, 3.526, 14.327], [-4.589, 4.42, 12.125], [-3.06, 1.769, 12.125], [-1.523, 4.425, 12.13], [-0.001, 7.075, 12.133], [-0.004, 1.77, 12.13], [1.534, 4.421, 12.129], [3.06, 7.07, 12.124], [-7.66, 4.422, 12.128], [3.063, 1.762, 12.13], [4.594, 4.409, 12.129], [-3.056, 7.068, 12.134], [7.647, 4.417, 12.133], [-6.122, 3.535, 9.931], [4.592, 6.186, 9.931], [-3.061, 3.535, 9.931], [-1.531, 6.186, 9.931], [-1.531, 0.884, 9.931], [0.0, 3.535, 9.931], [1.531, 6.186, 9.931], [0.0, 8.837, 9.931], [1.531, 0.884, 9.931], [3.061, 3.535, 9.931], [-4.592, 6.186, 9.931], [6.122, 3.535, 9.931], [-6.122, 5.302, 8.8], [-4.592, 2.651, 8.8], [-3.061, 5.302, 8.8], [-1.53, 7.953, 8.8], [-1.53, 2.651, 8.8], [0.0, 5.302, 8.8], [1.531, 7.953, 8.8], [0.0, 0.0, 8.8], [1.531, 2.651, 8.8], [3.061, 5.302, 8.8], [4.592, 2.651, 8.8], [6.122, 5.302, 8.8], [-4.591, 4.419, 7.637], [-3.061, 1.768, 7.637], [-1.53, 4.419, 7.637], [0.0, 7.07, 7.637], [0.0, 1.768, 7.637], [1.531, 4.419, 7.637], [3.062, 7.07, 7.637], [-7.652, 4.419, 7.637], [3.062, 1.768, 7.637], [4.592, 4.419, 7.637], [-3.061, 7.07, 7.637], [7.653, 4.419, 7.637], [3.06, 8.837, 5.5], [4.591, 6.186, 5.5], [-3.062, 3.535, 5.5], [-1.532, 6.186, 5.5], [7.652, 6.186, 5.5], [-0.001, 3.535, 5.5], [1.53, 6.186, 5.5], [-0.001, 8.837, 5.5], [1.53, 0.884, 5.5], [3.06, 3.535, 5.5], [-4.593, 6.186, 5.5], [6.122, 3.535, 5.5], [5.984, 12.943, 19.14], [3.867, 10.845, 18.991], [1.837, 8.523, 18.997], [8.658, 11.772, 19.097], [3.199, 13.717, 18.982], [1.155, 11.482, 18.971], [8.336, 14.656, 19.101], [0.264, 14.324, 18.967], [-1.655, 12.286, 18.985], [5.452, 15.73, 19.022], [6.521, 9.914, 19.019], [-4.588, 13.158, 18.943], [2.415, 16.386, 18.982], [7.669, 13.146, 21.422], [5.527, 11.141, 21.378], [3.452, 9.094, 21.326], [10.466, 12.323, 21.359], [4.797, 14.044, 21.399], [2.729, 11.979, 21.358], [0.675, 9.897, 21.383], [1.965, 14.797, 21.353], [-0.087, 12.72, 21.356], [-2.183, 10.695, 21.373], [-0.858, 15.534, 21.391], [-2.937, 13.521, 21.33], [4.105, 16.848, 21.329], [9.311, 13.566, 23.675], [7.191, 11.526, 23.675], [5.072, 9.487, 23.675], [2.953, 7.448, 23.675], [6.485, 14.381, 23.675], [4.366, 12.342, 23.675], [2.246, 10.303, 23.675], [3.659, 15.197, 23.675], [1.54, 13.158, 23.675], [-0.579, 11.118, 23.675], [0.834, 16.013, 23.675], [-1.286, 13.973, 23.675], [-3.405, 11.934, 23.675], [6.014, 12.75, 26.028], [3.895, 10.71, 26.028], [1.776, 8.671, 26.028], [8.84, 11.934, 26.028], [3.188, 13.565, 26.028], [1.069, 11.526, 26.028], [8.133, 14.789, 26.028], [0.363, 14.381, 26.028], [-1.757, 12.342, 26.028], [5.308, 15.605, 26.028], [6.72, 9.895, 26.028], [-4.582, 13.158, 26.028], [2.482, 16.42, 26.028]]}, "work_of_adhesion_is_capped": "The calculated work to part is larger than the metal's own work of cohesion, so the work of adhesion is the latter. The work to part is the interface's, and a margin of under about 0.1 J/m² doesn't settle which would break first.", "run_times": ["search of a film's placings with PET-MAD (148 atoms): 42 s on 16 vCPUs (AMD EPYC).", "r²SCAN+rVV10 relaxation of a slab, 5 runs (52 to 148 atoms): 48 to 497 s each on 16 vCPUs (AMD EPYC)."]}